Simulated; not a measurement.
{"formula": "LaAu6In", "space_group": "Pmm2", "property": "optical response and colour of a metal", "method": {"name": "r²SCAN", "program": "dft", "known_error": "In our tests on 21 metals, its reflectance near 633 nm missed the measured one by 4 percentage points in the median, but by 19 to 28 in copper, TiN and AuAl₂, and in an earlier test by 38 in VN."}, "notes": ["The spectrum is that of independent particles, without local fields or spin–orbit coupling. The free electrons' damping isn't calculated, but taken as 0.1 eV. The transitions between bands are smeared by 0.1 eV, and their lifetimes, which would smooth peaks and dips, are left out.", "A reflectance is a flat surface's at normal incidence, and the colour is that of its mirror reflection in daylight. They and ε are means over polarisations. The film is free-standing and has that mean ε, and the sunlight is AM1.5G. The sphere is far smaller than the wavelength, and a value for a range is a mean over photon energy.", "r²SCAN puts the filled d bands of Au too high, so any transitions from them begin too low, in a true metal by some tenths of an eV. r²SCAN misplaces the f levels of La, so the transitions from or to them are unreliable.", "The lowest plasmon is taken as the first energy at which ε₁ rises through zero with an ε₂ under 2, or under 5 if that zero is sharp. The strongest peak of energy loss can lie far higher. Over 8 eV ε₁ often grazes zero, so the plasmon can be many eV wide, and another zero could have counted. Its energy hasn't been tested against measurement."], "values": {"unscreened_plasma_energy_of_free_electrons_eV": 5.09, "least_unscreened_plasma_energy_over_polarisations_eV": 4.39, "polarisation_of_plasmon_and_onset": "along a", "lowest_plasmon_eV": 11.26, "interband_onset_eV": null, "reflectance_percent": {"450 nm": 51, "550 nm": 65, "633 nm": 71, "650 nm": 72}, "permittivity_at_633_nm": {"ε1": -14, "ε2": 14}, "interband_ε2": {"0.5 eV": 80, "0.75 eV": 63, "1 eV": 49, "1.25 eV": 33, "1.5 eV": 27, "2 eV": 13, "3 eV": 8.2, "5 eV": 6.5}, "plasmonic_quality_−ε1/ε2_at_633_nm": 0.96, "colour_CIELAB": {"L*": 85, "a*": -2, "b*": 13, "C*": 13}, "sunlight_absorbed_by_an_opaque_piece_percent": 31, "daylight_through_a_10_nm_film_percent": 32, "width_of_hyperbolic_range_eV": 0.0, "absorption_of_a_small_sphere_in_water_um2_per_um3": {"400 to 700 nm": 24, "700 to 1350 nm": 3.5}, "mean_interband_ε2_from_800_to_2500_nm": 49}, "structure": {"cell": {"a": 4.366, "b": 6.654, "c": 5.777}, "sites": [["La", "1a", 0, 0, 0], ["Au", "1b", 0, 0.5, 0.0253], ["Au", "1c", 0.5, 0, 0.5718], ["Au", "2g", 0, 0.273, 0.5354], ["Au", "2h", 0.5, 0.2846, 0.2088], ["In", "1d", 0.5, 0.5, 0.7259]], "relaxed_in": "r²SCAN", "starting_structure": "a calculated one from the Alexandria database"}, "ground_state": {"method": "r²SCAN", "program": "dft", "energy_above_hull_meV_per_atom": 97, "magnetic_order": "none"}, "notes_on_the_results": {"notes": ["The free electrons' plasma energy is 5.09 eV (5.9 along a, 4.8 along b and 4.4 along c). The plasmon is given for light polarised along a, where the crystal conducts best. With the transitions between bands, the lowest plasmon lies at 11.26 eV, where that polarisation's ε₁ rises through zero and ε₂, with the free electrons' part, is 1.7.", "For light polarised along a, the ε₂ of the transitions between bands is already over 1 at 0.3 eV, the lowest energy that is looked at, so no onset is given. A clear window, in which it stays under 1 just above the plasmon, is looked for only where the plasmon lies under 5 eV.", "At 633 nm, by axis, ε is −19 + 13i along a, −13 + 15i along b and −9.0 + 15i along c. Depending on the polarisation, it reflects 79% along a, 70% along b and 64% along c, a contrast of 15 points.", "The absorption of a small sphere of it in water has no strong, clear peak between 0.5 and 5 eV, but rises to 69 μm² per μm³ by 5 eV. The sphere's plasmon needs ε₁ near −3.5 and a small ε₂.", "From 2.87 eV to 3.51 eV, ε₁ is negative for one polarisation and positive for another, and that is the widest of several such stretches. But to count as hyperbolic it has to be larger in size than ε₂ in both, and no such range is 0.05 eV wide. Within that stretch it comes nearest at 3.28 eV, where ε is −1.5 + 7.1i along a, −2.7 + 6.8i along b and 2.0 + 10i along c."]}, "run_times": {"this_property": ["r²SCAN single point with independent-particle optics (8 atoms, 350 k-points, 175-point k-mesh for the optics, 132 bands, k·p interpolation between the k-points): 97 s on 4 vCPUs (AMD EPYC)."]}}